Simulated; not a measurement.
{"formula": "NbNiSe2", "space_group": "P2_1/c", "property": "electric field gradients and quadrupole couplings", "method": {"name": "r²SCAN+rVV10", "program": "our DFT code", "known_error": "In our tests on 74 crystals, 83 quadrupole couplings of various elements lay typically 10% from the measured ones, and within 25% four times in five, though small ones can be far off."}, "notes": ["The gradients are for atoms at rest. Vzz is the tensor's principal value of largest size. A coupling is the size of eQVzz/h, for the isotope's tabulated quadrupole moment Q (Stone, IAEA, INDC(NDS)-0833, 2021). A site's number counts its element's sites in the structure's order.", "The gradient at Ni is less sure than the known error says. In our repeats of gradients over 0.3 × 10²¹ V/m² that passed our other checks, our DFT code's and VASP's sizes differed by over a quarter at 17 of 48 sites of Ni and 12 of 44 of Ir, against 4% of all others."], "caution": "Some of these results are doubtful; see the notes after them.", "values": {"sites": {"Ni": {"Vzz_1e21_V_per_m2": -2.38, "asymmetry": 0.92, "isotope": "61Ni", "quadrupole_coupling_size_MHz": 9.32, "highest_NQR_line_MHz": 5.28}, "Nb": {"Vzz_1e21_V_per_m2": 8.1, "asymmetry": 0.46, "Vzz_axis": "at 45° to its shortest bond (to Se)", "isotope": "93Nb", "quadrupole_coupling_size_MHz": 62.7, "highest_NQR_line_MHz": 10.3}, "Se1": {"Vzz_1e21_V_per_m2": 13.6, "asymmetry": 0.16}, "Se2": {"Vzz_1e21_V_per_m2": 12.9, "asymmetry": 0.75}}}, "structure": {"cell": {"a": 7.62, "b": 6.06, "c": 7.704, "beta": 119.35}, "sites": [["Ni", "4e", 0.1317, 0.1414, 0.0632], ["Nb", "4e", 0.0228, 0.5187, 0.8153], ["Se", "4e", 0.216, 0.7482, 0.6342], ["Se", "4e", 0.317, 0.2448, 0.9034]], "relaxed_in": "r²SCAN+rVV10", "starting_structure": "a calculated one from the Alexandria database"}, "ground_state": {"method": "r²SCAN+rVV10", "program": "our DFT code", "energy_above_hull_meV_per_atom": 64, "magnetic_order": "none"}, "notes_on_the_results": {"notes": ["By Löwdin's projections, Nb's d orbitals hold 4.27 electrons, and dxy + dx²−y² − (dxz + dyz)/2 − dz² is +0.15, with z along the axis of Vzz. These counts move charge from anions to cations, so they compare only between sites with like neighbours, and to about 0.03 electron. A positive imbalance makes Vzz more positive, but uneven p orbitals, which aren't counted, often outweigh it.", "At Ni, Se1 and Se2, a coarser mesh of k-points may change the gradient by up to a quarter, or by 0.04 × 10²¹ V/m² where it is small.", "Where the asymmetry is near 1, Vzz's sign and axis say little."]}, "run_times": {"this_property": ["Our DFT code, r²SCAN+rVV10 single point with electric field gradients, 2 runs (16 atoms): 20 s (300 k-points) and 35 s (672 k-points) on 16 vCPUs (AMD EPYC).", "Our DFT code, r²SCAN+rVV10 single point (16 atoms, 300 k-points): 49 s on 16 vCPUs (Intel Xeon).", "Together these used 28 vCPU-minutes."]}}